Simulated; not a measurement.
{"formula": "Pt12Cu3Al", "space_group": "P4/mmm", "property": "electric field gradients and quadrupole couplings", "method": {"name": "r²SCAN", "program": "dft", "known_error": "These runs use's own PAW data, which differ from the ground state's."}, "notes": ["The gradients are for atoms at rest. Vzz is the tensor's principal value of largest size. A coupling is the size of eQVzz/h, for the isotope's tabulated quadrupole moment Q (Stone, IAEA, INDC(NDS)-0833, 2021). A site's number counts its element's sites in the structure's order.", "Spin–orbit coupling is left out, which can move the gradients at and beside Pt. In our tests it moved some heavy elements' by next to nothing, and Bi's in Bi₂Se₃ by over half."], "caution": "Some of these results are doubtful; see the notes after them.", "structure": {"cell": {"a": 3.872, "c": 15.476}, "sites": [["Pt", "1a", 0, 0, 0], ["Pt", "1b", 0, 0, 0.5], ["Pt", "2g", 0, 0, 0.2497], ["Pt", "4i", 0, 0.5, 0.1246], ["Pt", "4i", 0, 0.5, 0.375], ["Cu", "1c", 0.5, 0.5, 0], ["Cu", "2h", 0.5, 0.5, 0.2486], ["Al", "1d", 0.5, 0.5, 0.5]], "relaxed_in": "r²SCAN", "starting_structure": "a calculated one from the Alexandria database"}, "values": {"sites": {"Pt1": {"Vzz_1e21_V_per_m2": -3.1, "asymmetry": 0.0, "Vzz_axis": "along c"}, "Pt2": {"Vzz_1e21_V_per_m2": -11.8, "asymmetry": 0.0, "Vzz_axis": "along c"}, "Pt3": {"Vzz_1e21_V_per_m2": -4.48, "asymmetry": 0.0, "Vzz_axis": "along c"}, "Pt4": {"Vzz_1e21_V_per_m2": -4.63, "asymmetry": 0.03, "Vzz_axis": "at right angles to c"}, "Pt5": {"Vzz_1e21_V_per_m2": -8.03, "asymmetry": 0.02, "Vzz_axis": "at right angles to c"}, "Cu1": {"Vzz_1e21_V_per_m2": null}, "Cu2": {"Vzz_1e21_V_per_m2": -0.24, "asymmetry": 0.0, "isotope": "63Cu", "quadrupole_coupling_size_MHz": 1.28, "highest_NQR_line_MHz": 0.642}, "Al": {"Vzz_1e21_V_per_m2": -0.27, "asymmetry": 0.0, "isotope": "27Al", "quadrupole_coupling_size_MHz": 0.971, "highest_NQR_line_MHz": 0.291}}}, "ground_state": {"method": "r²SCAN", "program": "dft", "energy_above_hull_meV_per_atom": 12, "magnetic_order": "none"}, "notes_on_the_results": {"notes": ["In 10²¹ V/m², Vzz comes out as −0.12 (asymmetry 0.00) at Cu1. That isn't given as a value, since it changes much with the k-points.", "At Pt3, a coarser mesh of k-points changes the gradient by 8%.", "At Pt4, a coarser mesh of k-points changes the gradient by 12%.", "By Löwdin's projections in the DFT code, Pt2's d orbitals hold 8.97 electrons, and dxy + dx²−y² − (dxz + dyz)/2 − dz² is +0.05, with z along the axis of Vzz; Pt4's d orbitals hold 9.00 electrons, and dxy + dx²−y² − (dxz + dyz)/2 − dz² is +0.09, with z along the axis of Vzz; Pt5's d orbitals hold 8.98 electrons, and dxy + dx²−y² − (dxz + dyz)/2 − dz² is +0.07, with z along the axis of Vzz. These counts move charge from anions to cations, so they compare only between sites with like neighbours, and to about 0.03 electron. A positive imbalance makes Vzz more positive, but uneven p orbitals, which aren't counted, often outweigh it.", "The gradient at Pt1, Pt2, Pt3, Pt4 and Pt5 is what is left of large parts that cancel.", "At Cu2 and Al, a coarser mesh of k-points may change the gradient by up to a quarter, or by 0.04 × 10²¹ V/m² where it is small.", "We haven't compared a gradient at Pt1, Pt2, Pt3, Pt4 and Pt5 with measurement, so the known error doesn't cover it."]}, "run_times": {"this_property": ["r²SCAN single point with electric field gradients (16 atoms, 864 k-points): 1.7 min on 4 vCPUs (Intel Xeon).", "r²SCAN single point with electric field gradients on a coarser k-mesh as a check (16 atoms, 392 k-points): 78 s on 4 vCPUs (Intel Xeon).", "r²SCAN single point (16 atoms, 864 k-points): 42 s on 16 vCPUs (Intel Xeon).", "Together these used 23 vCPU-minutes."]}}